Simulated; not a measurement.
{"step": "Ta(CH3)Cl* → Ta(CH3)* + Cl*", "face": "TaSi₂(10-12)", "about": "Part of a network of reactions for the thermal atomic layer deposition of TaSi2 on itself. The slab was cut from the crystal at rev-vdW-DF2's lattice (a = 4.800, c = 6.586 Å), and is 7.6 Å thick, with its lowest 52% of atoms held and Si outermost. In rev-vdW-DF2 it had the lowest surface energy of 24 endings of 6 low-index faces that aren't polar, each in its smallest cell, at chemical potentials midway between those of the film's equilibria with its two neighbouring solids. In rev-vdW-DF2's tests of this slab with Cl, CO and an adatom, a finer k-mesh than the energies' moved an energy of adsorption by up to 0.009 eV (0.6%), a wider cell (where the site was the same) by 0.01 eV (0.7%), and more held layers by 0.06 eV (3.8%), where the percentages are of those energies' mean size.", "method": "Plane-wave PAW DFT in our DFT code. rev-vdW-DF2 made the structures and vibrations, from starts that learned potentials proposed, and r²SCAN+rVV10, optB88-vdW and RPBE are single points on those structures. optB88-vdW is close kin to rev-vdW-DF2, so their agreement shows little, and RPBE has no dispersion, so it binds large fragments too weakly. A star marks what is adsorbed. Each fragment is alone in its cell on a clean face, where a film that grows is crowded and rough. Energies are electronic, with no zero-point energy unless they say so. The slab is Ta27Si60, with its lowest 45 atoms held, in a cell of 1.53 nm² by 25 Å, with a dipole correction. Its k-mesh is 2×2 shifted for structures and 3×3 shifted for energies, which are extrapolated from a Gaussian smearing of 0.2 eV. Each energy had a search for lower electronic states. rev-vdW-DF2's also tested for a magnet, and the other methods have spin only where it found one. Wavenumbers are with the slab held still, so by the reduced mass the stretch of a bond to one of its atoms is too low, by up to about half where that atom is much the lighter. Reactants and products are each at their lowest found, and apart, from runs that aren't among those timed here. Atoms count as bonded within 1.22 times the sum of their covalent radii plus 0.1 Å, and hollows of different stacking aren't told apart.", "search": "The learned potential PET-MAD began 18 scans and 40 guesses with the bonds half made, and refined the lowest, which it also tried at 24 other places. Another learned potential climbed from 32 copies of the lowest tops. DFT tried 2 of the lowest paths, and a lower one may exist. Moves between sites and conformers are taken to be faster than the step. One calculator jumped between all these structures, which is the likely cause of any warning on its trajectory's energy.", "known_errors": ["Against 15 barriers of small molecules on Ru, Rh, Ir and NiAl, derived from measurements (three are those of functionals that match molecular beams, one of them RPBE), the mean absolute error was 0.41 eV (46% of the mean size) in rev-vdW-DF2, 0.50 (55%) in r²SCAN+rVV10, 0.35 (39%) in optB88-vdW and 0.16 (18%) in RPBE. On average rev-vdW-DF2 put the 7 from the gas 0.56 eV (77%) too low, the 5 splittings on the surface 0.29 eV (31%) too low and the 3 recombinations 0.28 eV (22%) too high. In rev-vdW-DF2, 29 differences between them of over 0.2 eV (0.87 on average) were 58% off, and 86% had the right sign. So rev-vdW-DF2 missed our pass mark (0.2 eV and 25%, with differences under 50% off and 85% right in sign). RPBE met it. Trends between faces are barely tested. No measured case had a halogen, a precursor or a large ligand, or was on Mo or a silicide.", "In all 26 whole reactions that were checked against tabulated enthalpies (of metal halides, carbonyls and RuO₄), all four methods put the way from the gaseous precursor to the film too far uphill, by a mean 1.6 to 1.9 eV a molecule (47% to 57% of the mean size). Their spread doesn't show this error, and how it's shared among the steps is unknown.", "A random 162 steps were searched again on PET-MAD alone, about three times as hard and from another seed. In rev-vdW-DF2 its top was over 0.1 eV lower (about 14% of a typical barrier) in 24, and that much higher in 11. Only 10 of the lower ones were converged saddles that lead to the products, and those were at most 0.5 eV lower.", "As a test of the program alone, VASP made r²SCAN+rVV10 single points on the same structures for 1099 steps of smaller fragments without spin. Its barriers differed from our DFT code's by a mean 0.004 eV (0.6% of their mean size), and by at most 0.03."], "outcome": "The top is a saddle that was converged on DFT's forces, with a negative curvature along its mode. DFT relaxations from its two sides gave the structures before and after it. Those could stop at 0.05 eV/Å, so either may be a shelf and no true minimum.", "top_above_the_reactants_eV": {"rev-vdW-DF2": 0.72, "r²SCAN+rVV10": 0.84, "optB88-vdW": 0.68, "RPBE": 0.63, "range": "0.21 eV, 29% of their mean size (0.16 eV without RPBE)"}, "reaction_energy_eV": {"rev-vdW-DF2": 0.34, "r²SCAN+rVV10": 0.3, "optB88-vdW": 0.36, "RPBE": 0.28, "range": "0.08 eV, 25% of their mean size (0.06 eV without RPBE)", "signs": "agree"}, "rates": {"about": "By transition-state theory, at kT/h over the highest in free energy of the top and the two sides, with no tunnelling, diffusion or count of equivalent paths. Where two fragments meet, a constant is per site, and is to be multiplied by both coverages. The adsorbate's atoms vibrate harmonically on a rigid slab, with imaginary modes and those under 50 cm⁻¹ raised to that, which understates the entropy of what is loosely bound.", "°C": [200, 300, 400], "forward": {"rev-vdW-DF2_zero_point_change_to_the_top_eV": -0.05, "rev-vdW-DF2_prefactor_over_the_top_at_300_°C_per_s": "2.5e+13", "log10_rate_constant_per_s": {"rev-vdW-DF2": [6.2, 7.5, 8.5], "r²SCAN+rVV10": [4.9, 6.5, 7.6], "optB88-vdW": [6.7, 7.9, 8.8], "RPBE": [7.1, 8.3, 9.1], "range": [2.2, 1.8, 1.5], "range_without_RPBE": [1.8, 1.4, 1.2]}}, "backward": {"rev-vdW-DF2_zero_point_change_to_the_top_eV": -0.01, "rev-vdW-DF2_prefactor_over_the_top_at_300_°C_per_s": "5.2e+12", "log10_rate_constant_per_s": {"rev-vdW-DF2": [8.8, 9.5, 10.0], "r²SCAN+rVV10": [7.1, 8.1, 8.8], "optB88-vdW": [9.4, 10.0, 10.4], "RPBE": [9.0, 9.7, 10.2], "range": [2.3, 1.9, 1.6], "range_without_RPBE": [2.3, 1.9, 1.6]}}}, "in_rev-vdW-DF2": {"apart": {"Ta(CH3)Cl*": "Ta to 4 Si and 2 Ta; C to 1 Ta; H to 1 Ta", "Ta(CH3)*": "Ta to 5 Si and 2 Ta", "Cl*": "Cl to 1 Si and 1 Ta"}, "along_the_path": {"before": {"eV_against_the_top_on_the_structures_mesh": -0.27, "parting_Ta1–Cl6_Å": 2.54, "bonded": "Ta to 5 Si and 2 Ta; Cl to 1 Ta"}, "top": {"eV_against_the_top_on_the_structures_mesh": 0.0, "parting_Ta1–Cl6_Å": 3.46, "bonded": "Ta to 5 Si and 2 Ta; Cl to 1 Ta"}, "after": {"eV_against_the_top_on_the_structures_mesh": -0.04, "parting_Ta1–Cl6_Å": 3.86, "bonded": "Ta to 5 Si and 2 Ta; Cl to 1 Si and 1 Ta"}}, "at_the_top": {"bonds_to_the_slab_Å": {"Ta1–Si(s)": [2.56, 2.6, 2.63, 2.7, 2.74], "Ta1–Ta(s)": [3.21, 3.23], "Cl6–Ta(s)": [2.5]}, "own_bonds_Å": {"Ta1–C2": 2.15, "C2–H3": 1.1, "C2–H4": 1.1, "C2–H5": 1.11}, "bader_charge_e": 0.12, "bader_charges_e": {"Ta1": 1.2, "C2": -0.52, "H3": 0.03, "H4": 0.02, "H5": 0.01, "Cl6": -0.62}, "work_function_eV": {"clean": 4.94, "with_it": 4.92}, "d_band_centre_of_the_bonded_atoms_when_clean_eV": 0.62, "largest_move_of_a_slab_atom_Å": 0.3, "wavenumbers_cm-1": "61i 62 70 75 116 124 135 145 239 376 431 498 1114 1345 1353 2894 2964 2985", "structure_Å": "Ta1 0.00 0.00 0.95; C2 0.27 -0.41 3.05; H3 0.62 0.47 3.60; H4 0.98 -1.24 3.22; H5 -0.71 -0.72 3.48; Cl6 0.88 3.23 1.81; Si(s) -0.21 0.19 -1.63; Ta(s) 0.58 2.73 -0.62; Ta(s) -2.62 -0.79 -0.76; Si(s) 1.62 -1.44 -0.67; Si(s) 2.31 0.82 -0.01; Si(s) -0.78 -2.44 -0.01; Si(s) -1.86 1.54 0.10"}}, "run_times": ["a search for a fragment's poses with the learned potential PET-MAD (93 atoms): 532 s on 16 vCPUs (AMD EPYC).", "a search for a step's saddles with the learned potential PET-MAD (93 atoms): 1,052 s on 16 vCPUs (AMD EPYC).", "rev-vdW-DF2 search for a saddle and its ends in our DFT code, with the learned potential PET-MAD choosing the steps (93 atoms): 858 s on 16 vCPUs (AMD EPYC).", "rev-vdW-DF2 relaxation of a slab in our DFT code (87 atoms): 36 s on 16 vCPUs (AMD EPYC).", "rev-vdW-DF2 single point on a slab in our DFT code, with a search for lower electronic states, 3 runs (87 to 93 atoms): 24 to 364 s each on 16 vCPUs (AMD EPYC).", "r²SCAN+rVV10 single point on a slab in our DFT code, with a search for lower electronic states, 2 runs (87 to 93 atoms): 135 to 238 s each on 16 vCPUs (AMD EPYC).", "optB88-vdW single point on a slab in our DFT code, with a search for lower electronic states, 2 runs (87 to 93 atoms): 43 to 233 s each on 16 vCPUs (AMD EPYC, Intel Xeon).", "RPBE single point on a slab in our DFT code, with a search for lower electronic states, 2 runs (87 to 93 atoms): 48 to 62 s each on 16 vCPUs (AMD EPYC).", "searches for saddles and their ends with a learned potential, and not DFT (93 atoms): 37 s on one shared H100.", "rev-vdW-DF2 force constants of an adsorbate by finite differences in our DFT code (93 atoms): 1,183 s on 16 vCPUs (Intel Xeon)."]}